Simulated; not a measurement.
{"formula": "BaMgAsF", "space_group": "P4/nmm", "property": "Seebeck coefficient against doping and temperature", "of": {"carriers": "holes"}, "method": {"name": "Boltzmann equation at a constant relaxation time, on HSE06's bands with spin–orbit coupling, as our own script fitted them to its levels and r²SCAN's", "program": "The DFT code and BoltzTraP2 26.3.1", "known_error": "In our only tests with gaps over 1 eV in r²SCAN, on three oxides and TiCoSb, whose gaps reach 2.2 eV, it fell short of all 14 measured coefficients, typically by a third. Our checks add no k-points between the lines that a note describes, so a value can occasionally be off by several times what they show, above all where many bands cross near an edge, as in a supercell."}, "notes": ["Each mass is that of one parabolic band with as many holes and the same conductivity or Seebeck coefficient.", "While one sign of carrier conducts, the coefficient depends on how the relaxation time changes with energy, and not on its length. The second set of values has scattering in proportion to the density of states, which in doped crystals missed measurements by more, nearly always falling short, and sometimes had the wrong sign.", "Doping only moves the Fermi level in the static crystal's bands, which is crude at 10²¹ per cm³. Phonon drag and polarons are left out, and whether the crystal can be so doped or so heated isn't calculated.", "The remaining notes are on the crystal's structure and ground state.", "The gap in r²SCAN is typically 20 to 30% too narrow, by our tests."], "caution": "Some of these results are doubtful; see the notes after them.", "values": {"net_doping_per_cm3": [1e+18, 1e+19, 1e+20, 1e+21], "seebeck_coefficient_microvolt_per_K": {"300 K": [539, 342, 168, 55], "600 K": [651, 454, 263, 98], "900 K": [712, 514, 318, 142]}, "seebeck_coefficient_with_scattering_by_density_of_states_microvolt_per_K": {"300 K": [485, 288, 104, 29], "600 K": [580, 382, 193, 50], "900 K": [640, 443, 249, 82]}, "seebeck_coefficient_by_axis_microvolt_per_K": {"a": {"300 K": [539, 342, 168, 55], "600 K": [651, 453, 263, 97], "900 K": [711, 513, 318, 142]}, "c": {"300 K": [null, null, null, null], "600 K": [null, null, null, null], "900 K": [null, null, null, null]}}, "conductivity_over_relaxation_time_1e18_per_ohm_m_s": {"300 K": [0.033, 0.33, 3.0, 25], "600 K": [0.027, 0.27, 2.6, 22], "900 K": [0.023, 0.23, 2.3, 19]}, "conductivity_over_relaxation_time_by_axis_1e18_per_ohm_m_s": {"a": {"300 K": [0.05, 0.49, 4.5, 38], "600 K": [0.041, 0.41, 4.0, 33], "900 K": [0.034, 0.34, 3.4, 28]}, "c": {"300 K": [null, null, null, null], "600 K": [null, null, null, null], "900 K": [null, null, null, null]}}, "fermi_level_below_the_valence_band_top_eV": {"300 K": [-0.1, -0.04, 0.03, 0.18], "600 K": [-0.26, -0.14, -0.02, 0.17], "900 K": [-0.45, -0.27, -0.09, 0.13]}, "conductivity_mass_in_electron_masses": {"300 K": [0.85, 0.86, 0.94, 1.1], "600 K": [1.0, 1.0, 1.1, 1.3], "900 K": [1.2, 1.2, 1.3, 1.5]}, "seebeck_mass_in_electron_masses": {"300 K": [1.4, 1.4, 1.6, 1.9], "600 K": [1.7, 1.7, 1.7, 1.8], "900 K": [1.8, 1.8, 1.8, 1.9]}, "highest_power_factor_over_relaxation_time_1e10_W_per_m_K2_s": {"300 K": 11, "600 K": 25, "900 K": 39}, "doping_at_that_power_factor_per_cm3": {"300 K": 4e+20, "600 K": 4e+20, "900 K": 7e+20}, "seebeck_coefficient_at_that_power_factor_microvolt_per_K": {"300 K": 98, "600 K": 152, "900 K": 163}, "with_a_coefficient_of_at_least_100_microvolt_per_K": {"highest_power_factor_over_relaxation_time_1e10_W_per_m_K2_s": {"300 K": 11}, "doping_at_that_power_factor_per_cm3": {"300 K": 4e+20}, "seebeck_coefficient_at_that_power_factor_microvolt_per_K": {"300 K": 101}}, "gap_of_these_bands_eV": 2.09}, "structure": {"origin_choice": 2, "cell": {"a": 4.397, "c": 9.608}, "sites": [["Ba", "2c", 0.25, 0.25, 0.346], ["Mg", "2a", 0.75, 0.25, 0], ["As", "2c", 0.25, 0.25, 0.8401], ["F", "2b", 0.75, 0.25, 0.5]], "relaxed_in": "r²SCAN", "starting_structure": "a calculated one, made by putting other elements into a structure from the Materials Project or the Crystallography Open Database and relaxing it with the learned potential PET-OMat"}, "ground_state": {"method": "r²SCAN", "program": "dft", "energy_above_hull_meV_per_atom": 0, "magnetic_order": "none"}, "notes_on_the_results": {"notes": ["The bands are r²SCAN's, corrected by a fit to HSE06's own levels at 54 k-points. Near the edges the fit misses a point that is left out of it by about 1 meV, on average.", "The bands have a gap of 2.09 eV, against a gap of 1.86 eV in r²SCAN with spin–orbit coupling.", "Within 0.3 eV of their top, the valence bands have maxima at Γ (one valley) and at Γ (one valley, 0.17 eV lower).", "The sums count the calculated bands' states within 1.2 eV of the band edges, with BoltzTraP2's limit on the Fermi function's argument (fd._FD_XMAX) set to 60. For the second set, our script finds the mean squared velocity at each energy in bins of 0.005 meV, on up to eight randomly shifted k-meshes.", "BoltzTraP2 interpolated the bands from 509 k-points that symmetry leaves distinct, and misses further points near the edges by about 1 meV. The crystal's lattice planes lie up to 9.6 Å apart, so each k-point near a band edge was put on a line of 16 across the zone, at right angles to those planes. As a check, the sums were repeated with lines of half as many, and with a Fourier series that is smoother from one line to the next, each time with other random shifts. That changes the given tables of Seebeck coefficients and conductivities by 3% or less, with a coefficient's size taken as at least 86 μV/K and at most 500. The values along an axis are null wherever it conducts under 2% as well as the best, since the fit's errors of a few meV can exceed the bands' own dispersion along it.", "The values without an axis are for grains of all orientations side by side. It can conduct under 5% as well along c as it does at best, so the coefficient there is of little use.", "The highest power factor is sought among the dopings of 10¹⁷ to 10²¹ per cm³ that give the coefficient the carriers' own sign, and leave the Fermi level within 0.5 eV of the gap. At 300 K its coefficient is under 100 μV/K in size, so the carriers' own conduction of heat would leave a poor thermoelectric."]}, "run_times": {"this_property": ["r²SCAN+SOC single point with band energies, 3 runs (8 atoms, 64 k-points): from 10 s (bands at 30 k-points) to 23 s (bands at 93 k-points) on 16 vCPUs (AMD EPYC), summing to 46 s.", "r²SCAN+SOC single point with band energies, 3 runs (8 atoms, 64 k-points): from 18 s to 24 s (both of those: bands at 5 k-points) on 4 vCPUs (Intel Xeon), summing to 62 s.", "Gaussian-process model of a hybrid's correction to the bands, 3 runs: 1 s each on 4 vCPUs (Intel Xeon), summing to 3 s.", "HSE06+SOC single point with band energies, 2 runs (8 atoms, 18 k-points, light settings): 43 s (bands at 20 k-points) and 69 s (bands at 28 k-points) on 16 vCPUs (AMD EPYC).", "r²SCAN+SOC single point with band energies, 3 runs (8 atoms, 64 k-points): from 33 s (bands at 113 k-points) to 43 s (bands at 114 k-points) on 16 vCPUs (Intel Xeon), summing to 1.8 min.", "BoltzTraP2, band interpolation and Boltzmann transport, 3 runs (8 atoms, 7 bands): from 13 s (273 irreducible k-points) to 15 s (509 irreducible k-points) on 4 vCPUs (AMD EPYC), summing to 42 s.", "BoltzTraP2, band interpolation and search for valleys (8 atoms, 7 bands, 175 irreducible k-points): 3 s on 4 vCPUs (AMD EPYC).", "Together these used 79 vCPU-minutes."]}}